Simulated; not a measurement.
{"formula": "NiRh4IrGa2", "space_group": "P4/mmm", "property": "magnetic ground state among collinear orders", "method": {"name": "r²SCAN", "program": "dft", "known_error": "On metals of V to Ni other than oxides and halides in our tests, it told rightly whether a magnet has a net moment or is an antiferromagnet in 82 of 96, made strong magnets' net moments 14% too large on average, and gave moments to 13 of 22 that have no magnetic order. Its competing phases and elements may have used any of our builds. Put on one zero, their energies agreed within 0.13 meV per atom in nine of ten, but about one magnetic run in fifty ended in another state."}, "notes": ["The moments are spins alone, and a site's is that within a sphere whose radius is about 0.4 of its atom's shortest bond.", "The values with spin–orbit coupling rest on a further run, with no atom moved and the spins started along c. All the others leave it out.", "Plain r²SCAN's moments in the antiferromagnetic metals that we tested were about right where the measured ones are large, but 1 to 2 μB too high where those are about 2 μB or less. Plain r²SCAN also gives moments, small or large, to many metals that have no magnetic order."], "caution": "Some of these results are doubtful; see the notes after them.", "values": {"magnetic_order": "antiferromagnetic", "kind_of_order_is_decided_in_this_method": false, "net_moment_μB_per_formula_unit": 0.0, "site_moments_μB": {"Ni": [0.81, -0.81], "Rh": [0.16, -0.16]}, "with_spin_orbit": {"sizes_of_spin_moments_μB": {"Ni": 0.82, "Rh": 0.16}}, "without_it_on_the_same_k_points": {"sizes_of_spin_moments_μB": {"Ni": 0.83, "Rh": 0.17}}, "list_of_orders": [{"order": "parallel spins", "energy_meV_per_magnetic_atom": 0}, {"order": "the ground state's order (spins opposed in none of the Ni–Ni pairs at 3.89 Å and all at 7.10 Å)", "energy_meV_per_magnetic_atom": 1.2}, {"order": "spins opposed in all of the Ni–Ni pairs at 3.89 Å and none at 7.10 Å", "energy_meV_per_magnetic_atom": 16.0}, {"order": "spins opposed in all of the Ni–Ni pairs at 3.89 Å and half at 7.10 Å", "energy_meV_per_magnetic_atom": 21}]}, "structure": {"cell": {"a": 3.89, "c": 7.104}, "sites": [["Ni", "1a", 0, 0, 0], ["Rh", "4i", 0, 0.5, 0.2417], ["Ir", "1d", 0.5, 0.5, 0.5], ["Ga", "1b", 0, 0, 0.5], ["Ga", "1c", 0.5, 0.5, 0]], "relaxed_in": "r²SCAN", "starting_structure": "a calculated one from the Open Quantum Materials Database"}, "ground_state": {"method": "r²SCAN", "program": "dft", "energy_above_hull_meV_per_atom": 103}, "notes_on_the_results": {"notes": ["By their coarse meshes of k-points, the list's energies can be several meV off.", "The magnetic order is undecided, since the lowest states are too close to rank with confidence. One of them has a net moment of 1.4 μB per formula unit, and the values are for another. Spins are parallel out to 5.50 Å, and opposed in all of the Ni–Ni pairs at 7.10 Å and in none at 7.78 Å. The spins form alternating (001) layers, 7.1 Å apart.", "This is the lowest state found from eight collinear starts. The list's distances and energies, per Ni, are from rougher runs with fewer k-points, on the structure relaxed from parallel spins. With the full k-points, and relaxed only where that promised a gain, this state lies 1.8 meV per Ni below parallel spins. Relaxing this order promised next to no gain, so its structure is the one to which the parallel start relaxed. The list leaves out further states, from +30 up."]}}